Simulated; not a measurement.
{"formula": "Lu2CBr2", "space_group": "R-3m", "property": "electric field gradients and quadrupole couplings", "method": {"name": "r²SCAN+rVV10", "program": "dft", "known_error": "In our tests on 74 crystals, 83 quadrupole couplings of various elements lay typically 10% from the measured ones, and within 25% four times in five, though small ones can be far off."}, "notes": ["The gradients are for atoms at rest. Vzz is the tensor's principal value of largest size. A coupling is the size of eQVzz/h, for the isotope's tabulated quadrupole moment Q (Stone, IAEA, INDC(NDS)-0833, 2021).", "Spin–orbit coupling is left out, which can move the gradients at and beside Lu. In our tests it moved some heavy elements' by next to nothing, and Bi's in Bi₂Se₃ by over half.", "The remaining notes are on the crystal's structure and ground state.", "The gap in r²SCAN+rVV10 is typically 20 to 30% too narrow, by our tests."], "values": {"sites": {"Lu": {"Vzz_1e21_V_per_m2": 2.87, "asymmetry": 0.0, "isotope": "175Lu", "quadrupole_coupling_size_MHz": 242, "highest_NQR_line_MHz": 52.0}, "C": {"Vzz_1e21_V_per_m2": 0.113, "asymmetry": 0.0}, "Br": {"Vzz_1e21_V_per_m2": 5.55, "asymmetry": 0.0, "Vzz_axis": "along c", "isotope": "79Br", "quadrupole_coupling_size_MHz": 41.4, "highest_NQR_line_MHz": 20.7}}}, "structure": {"cell": {"a": 3.638, "c": 28.703}, "sites": [["Lu", "6c", 0, 0, 0.3778], ["C", "3a", 0, 0, 0], ["Br", "6c", 0, 0, 0.2229]], "relaxed_in": "r²SCAN+rVV10", "starting_structure": "a calculated one, made by putting other elements into a structure from the Materials Project or the Crystallography Open Database and relaxing it with the learned potential PET-OMat"}, "ground_state": {"method": "r²SCAN+rVV10", "program": "dft", "energy_above_hull_meV_per_atom": 0, "magnetic_order": "none"}, "notes_on_the_results": {"notes": ["By Löwdin's projections, Br's p orbital along the axis of Vzz holds 1.76 electrons, and the two across it 1.77 each on average. These counts move charge from anions to cations, so they compare only between sites with like neighbours, and to about 0.03 electron. In our tests an imbalance of under 0.2 electron followed the gradient poorly."]}, "run_times": {"this_property": ["r²SCAN+rVV10 single point with electric field gradients (5 atoms, 432 k-points): 14 s on 4 vCPUs (Intel Xeon).", "r²SCAN+rVV10 single point (5 atoms, 432 k-points): 16 s on 4 vCPUs (Intel Xeon).", "Together these used 2.0 vCPU-minutes."]}}